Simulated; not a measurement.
{"formula": "Co3(P2O7)2", "space_group": "P-1", "property": "electric field gradients and quadrupole couplings", "method": {"name": "r²SCAN+U (U = 2.3 eV on Co)", "program": "dft", "known_error": "In our tests on 74 crystals, none a known magnet or with a U, 83 quadrupole couplings lay typically 10% from the measured ones, but small ones can be far off, and in four salts with nearly degenerate d orbitals Fe's Mössbauer splittings were mostly 1.6 to 3 times too large."}, "notes": ["The gradients are for atoms at rest. Vzz is the tensor's principal value of largest size. A coupling is the size of eQVzz/h, for the isotope's tabulated quadrupole moment Q (Stone, IAEA, INDC(NDS)-0833, 2021). A site's number counts its element's sites in the structure's order.", "The gradients are those of the magnetic state, whose order, uneven filling of the orbitals or slight distortion can give a site a gradient or an asymmetry that the structure's symmetry forbids. Where it makes a site's atoms differ, the largest is given. An NQR line leaves out the hyperfine field of that order, which would split it.", "The remaining notes are on the crystal's structure and ground state.", "In our tests on oxides, the gap in r²SCAN with a U missed measured ones by 0.5 eV on average, and was about as often too wide as too narrow.", "r²SCAN+U can choose the wrong magnetic order, or give one to a crystal that really has none."], "caution": "Some of these results are doubtful; see the notes after them.", "values": {"sites": {"Co1": {"Vzz_1e21_V_per_m2": 7.67, "asymmetry": 0.56, "Vzz_axis": "at 80° to its shortest bond (to O)", "isotope": "59Co", "quadrupole_coupling_size_MHz": 77.9, "highest_NQR_line_MHz": 16.1}, "Co2": {"Vzz_1e21_V_per_m2": 10.7, "asymmetry": 0.83, "Vzz_axis": "at 13° to its shortest bond (to O)", "isotope": "59Co", "quadrupole_coupling_size_MHz": 108, "highest_NQR_line_MHz": 21.5}, "P1": {"Vzz_1e21_V_per_m2": 6.01, "asymmetry": 0.93}, "P2": {"Vzz_1e21_V_per_m2": 6.52, "asymmetry": 0.58}, "O1": {"Vzz_1e21_V_per_m2": 9.21, "asymmetry": 0.24, "isotope": "17O", "quadrupole_coupling_size_MHz": 5.7, "highest_NQR_line_MHz": 1.69}, "O2": {"Vzz_1e21_V_per_m2": 9.26, "asymmetry": 0.61, "isotope": "17O", "quadrupole_coupling_size_MHz": 5.73, "highest_NQR_line_MHz": 1.62}, "O3": {"Vzz_1e21_V_per_m2": 13.8, "asymmetry": 0.32, "isotope": "17O", "quadrupole_coupling_size_MHz": 8.57, "highest_NQR_line_MHz": 2.52}, "O4": {"Vzz_1e21_V_per_m2": 9.74, "asymmetry": 0.15, "isotope": "17O", "quadrupole_coupling_size_MHz": 6.03, "highest_NQR_line_MHz": 1.8}, "O5": {"Vzz_1e21_V_per_m2": 8.97, "asymmetry": 0.68, "isotope": "17O", "quadrupole_coupling_size_MHz": 5.55, "highest_NQR_line_MHz": 1.55}, "O6": {"Vzz_1e21_V_per_m2": 9.35, "asymmetry": 0.59, "isotope": "17O", "quadrupole_coupling_size_MHz": 5.79, "highest_NQR_line_MHz": 1.64}, "O7": {"Vzz_1e21_V_per_m2": 9.99, "asymmetry": 0.13, "isotope": "17O", "quadrupole_coupling_size_MHz": 6.19, "highest_NQR_line_MHz": 1.85}}}, "structure": {"cell": {"a": 5.597, "b": 6.877, "c": 7.297, "alpha": 98.12, "beta": 91.21, "gamma": 108.53}, "sites": [["Co", "1a", 0, 0, 0], ["Co", "2i", 0.354, 0.5227, 0.3263], ["P", "2i", 0.0752, 0.2992, 0.6792], ["P", "2i", 0.3596, 0.6968, 0.932], ["O", "2i", 0.0115, 0.0953, 0.7439], ["O", "2i", 0.1445, 0.6631, 0.4245], ["O", "2i", 0.1527, 0.4733, 0.8584], ["O", "2i", 0.2375, 0.8545, 0.903], ["O", "2i", 0.3033, 0.3567, 0.5551], ["O", "2i", 0.4061, 0.2897, 0.1828], ["O", "2i", 0.4301, 0.6896, 0.131]], "relaxed_in": "r²SCAN+U (U = 2.3 eV on Co)", "starting_structure": "a calculated one from the Materials Project"}, "ground_state": {"method": "r²SCAN+U", "program": "dft", "energy_above_hull_meV_per_atom": 87, "magnetic_order": "antiferromagnetic", "kind_of_order_is_decided_in_this_method": false}, "notes_on_the_results": {"notes": ["By Löwdin's projections, Co1's d orbitals hold 7.15 electrons, and dxy + dx²−y² − (dxz + dyz)/2 − dz² is +0.01, with z along the axis of Vzz; Co2's d orbitals hold 6.86 electrons, and dxy + dx²−y² − (dxz + dyz)/2 − dz² is +0.63, with z along the axis of Vzz. These counts move charge from anions to cations, so they compare only between sites with like neighbours, and to about 0.03 electron. A positive imbalance makes Vzz more positive, but uneven p orbitals, which aren't counted, often outweigh it.", "Where the asymmetry is near 1, Vzz's sign and axis say little.", "The remaining notes are on the crystal's structure and ground state.", "Another structure of this formula, one from the Materials Project in space group P2_1/c, lies 46 meV per atom below the crystal.", "The electrons with a U may settle in several states, and this is the lowest that a search found in this cell."]}, "run_times": {"this_property": ["r²SCAN+U single point with electric field gradients (42 atoms, 80 k-points, spin-polarised): 88 s on 16 vCPUs (AMD EPYC).", "r²SCAN+U single point (42 atoms, 80 k-points, spin-polarised): 95 s on 16 vCPUs (AMD EPYC).", "Together these used 49 vCPU-minutes."]}}